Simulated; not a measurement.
{"material": "amorphous NbTaO₅ on GaN", "family": "amorphous insulators on GaN and silicon carbide", "design": {"channel": "GaN", "host": "Nb", "guest": "Ta", "share": 0.5, "nitrogen": 0}, "what": "one periodic stack of amorphous NbTaO₅ and GaN(0001), with two interfaces", "formula": "Ga120Nb15Ta15H18N120O84", "method": "Quenched from the melt with the learned potential PET-MAD, and partly relaxed in r²SCAN with the channel's inner planes held. The barriers use this stack's line-up, HSE06 edges for the channel, and dielectric-dependent PBE0 edges for the vibrating glass. The channel is two mirrored halves, whose backs are capped with hydrogen and face each other across a gap.", "check_against_measurements": {"summary": "Barriers for holes were compared with 18 photoemission values from three groups, mostly of simple oxides on GaN. A change of insulator within one group's values was 0.63 eV off, against 1.03 eV for predicting no change, but among the metal oxides alone it was hardly better than predicting no change. Barriers for electrons failed the same check (1.6 eV off, no better than no change), and oxynitrides, the interface's own dipole and the other properties are unchecked.", "properties": {"barrier for holes": {"bar": "missed, with an error in a change of 0.63 eV, where 0.5 was allowed and predicting no change gives 1.03", "least_change_taken_as_resolved": "0.65 eV"}}, "failed": {"barrier for electrons": "an error in a change of 1.63 eV, against a bar of 0.50 and 1.60 for predicting no change"}}, "known_limit": "Against 12 measured cases on GaN and SiC, ten of this method's conduction edges were within about 0.8 eV, as often high as low. MgO's was about 3 eV too low, and that of an oxide of Al and Ti 1.5 eV too high. So a change in the barrier for electrons between insulators was no better than predicting none.", "caveats": ["By our own rule, a cell is partly crystallised if its cations' strongest Bragg peak is over half a perfect crystal's. Glassy ones have 0.15 to 0.4 of it, and some lie between.", "The hybrid's gaps of these glasses can miss those of real films by about 2 eV either way. Silica's is 9.9 eV against a measured 8.9 (Afanas'ev and Stesmans, 2000), and MgO's barriers on GaN are 2.3 eV for holes and 0.1 for electrons, against a measured 1.2 and 2.8 (Supardan and colleagues, 2019)."], "against_photoemission": "This very pair wasn't compared. In the check's Ta₂O₅ on GaN, the insulator's conduction edge over the channel's valence edge is 0.78 eV above one group's measured value, and the barrier for holes is 0.44 eV above one group's measured value. This design may miss by another amount.", "quench_ps": 13.8, "partly_crystallised": false, "strongest_bragg_peak_of_the_cations": 0.232, "barriers_ev": {"electrons": 0.754, "holes": 1.178}, "r2scan_gap_at_one_k_point_ev": 2.348, "largest_force_left_ev_angstrom": 0.063, "structure_from_learned_potential": {"lattice_angstrom": [[9.567, 5.524, 0.0], [-9.567, 5.524, 0.0], [0.0, 0.0, 47.572]], "sites_fractional": [["Ga", 0.0044, 0.5036, 0.5893], ["Ga", 0.1666, 0.8398, 0.5876], ["Ga", 0.0013, 0.0036, 0.5876], ["Ga", 0.1676, 0.3361, 0.5899], ["Ga", 0.3336, 0.6724, 0.5915], ["Ga", 0.3331, 0.175, 0.5904], ["Ga", 0.5089, 0.5075, 0.5901], ["Ga", 0.6698, 0.8372, 0.5889], ["Ga", 0.4975, 0.0041, 0.5889], ["Ga", 0.6695, 0.3396, 0.5877], ["Ga", 0.8395, 0.6735, 0.5899], ["Ga", 0.8351, 0.1701, 0.5885], ["N", 0.1693, 0.6719, 0.5763], ["N", 0.3336, 0.0088, 0.5758], ["N", 0.1676, 0.1721, 0.5755], ["N", 0.3371, 0.5061, 0.5785], ["N", 0.5007, 0.837, 0.577], ["N", 0.5015, 0.3379, 0.5761], ["N", 0.6727, 0.6726, 0.5752], ["N", 0.834, 0.0043, 0.5758], ["N", 0.6666, 0.169, 0.5766], ["N", 0.839, 0.506, 0.5762], ["N", 0.0014, 0.8373, 0.5746], ["N", 0.0022, 0.3361, 0.5755], ["Ga", 0.1672, 0.6671, 0.5352], ["Ga", 0.3332, 0.0017, 0.535], ["Ga", 0.1672, 0.1675, 0.535], ["Ga", 0.334, 0.501, 0.5361], ["Ga", 0.4998, 0.8332, 0.5356], ["Ga", 0.4995, 0.3338, 0.5352], ["Ga", 0.6678, 0.6673, 0.535], ["Ga", 0.8333, 0.0003, 0.5349], ["Ga", 0.6666, 0.1667, 0.5351], ["Ga", 0.8348, 0.5017, 0.5352], ["Ga", 0.9996, 0.8332, 0.5344], ["Ga", 0.0007, 0.3337, 0.5349], ["N", 0.0, 0.5, 0.5217], ["N", 0.1667, 0.8333, 0.5217], ["N", 0.0, 0.0, 0.5217], ["N", 0.1667, 0.3333, 0.5217], ["N", 0.3333, 0.6667, 0.5217], ["N", 0.3333, 0.1667, 0.5217], ["N", 0.5, 0.5, 0.5217], ["N", 0.6667, 0.8333, 0.5217], ["N", 0.5, 0.0, 0.5217], ["N", 0.6667, 0.3333, 0.5217], ["N", 0.8333, 0.6667, 0.5217], ["N", 0.8333, 0.1667, 0.5217], ["Ga", 0.0, 0.5, 0.4806], ["Ga", 0.1667, 0.8333, 0.4806], ["Ga", 0.0, 0.0, 0.4806], ["Ga", 0.1667, 0.3333, 0.4806], ["Ga", 0.3333, 0.6667, 0.4806], ["Ga", 0.3333, 0.1667, 0.4806], ["Ga", 0.5, 0.5, 0.4806], ["Ga", 0.6667, 0.8333, 0.4806], ["Ga", 0.5, 0.0, 0.4806], ["Ga", 0.6667, 0.3333, 0.4806], ["Ga", 0.8333, 0.6667, 0.4806], ["Ga", 0.8333, 0.1667, 0.4806], ["N", 0.1667, 0.6667, 0.4671], ["N", 0.3333, 1.0, 0.4671], ["N", 0.1667, 0.1667, 0.4671], ["N", 0.3333, 0.5, 0.4671], ["N", 0.5, 0.8333, 0.4671], ["N", 0.5, 0.3333, 0.4671], ["N", 0.6667, 0.6667, 0.4671], ["N", 0.8333, 1.0, 0.4671], ["N", 0.6667, 0.1667, 0.4671], ["N", 0.8333, 0.5, 0.4671], ["N", 0.0, 0.8333, 0.4671], ["N", 1.0, 0.3333, 0.4671], ["Ga", 0.1667, 0.6667, 0.426], ["Ga", 0.3333, 1.0, 0.426], ["Ga", 0.1667, 0.1667, 0.426], ["Ga", 0.3333, 0.5, 0.426], ["Ga", 0.5, 0.8333, 0.426], ["Ga", 0.5, 0.3333, 0.426], ["Ga", 0.6667, 0.6667, 0.426], ["Ga", 0.8333, 1.0, 0.426], ["Ga", 0.6667, 0.1667, 0.426], ["Ga", 0.8333, 0.5, 0.426], ["Ga", 0.0, 0.8333, 0.426], ["Ga", 1.0, 0.3333, 0.426], ["N", 0.0, 0.5, 0.4126], ["N", 0.1667, 0.8333, 0.4126], ["N", 0.0, 0.0, 0.4126], ["N", 0.1667, 0.3333, 0.4126], ["N", 0.3333, 0.6667, 0.4126], ["N", 0.3333, 0.1667, 0.4126], ["N", 0.5, 0.5, 0.4126], ["N", 0.6667, 0.8333, 0.4126], ["N", 0.5, 0.0, 0.4126], ["N", 0.6667, 0.3333, 0.4126], ["N", 0.8333, 0.6667, 0.4126], ["N", 0.8333, 0.1667, 0.4126], ["Ga", 0.0, 0.5, 0.3714], ["Ga", 0.1667, 0.8333, 0.3714], ["Ga", 0.0, 0.0, 0.3714], ["Ga", 0.1667, 0.3333, 0.3714], ["Ga", 0.3333, 0.6667, 0.3714], ["Ga", 0.3333, 0.1667, 0.3714], ["Ga", 0.5, 0.5, 0.3714], ["Ga", 0.6667, 0.8333, 0.3714], ["Ga", 0.5, 0.0, 0.3714], ["Ga", 0.6667, 0.3333, 0.3714], ["Ga", 0.8333, 0.6667, 0.3714], ["Ga", 0.8333, 0.1667, 0.3714], ["N", 0.1667, 0.6667, 0.358], ["N", 0.3333, 1.0, 0.358], ["N", 0.1667, 0.1667, 0.358], ["N", 0.3333, 0.5, 0.358], ["N", 0.5, 0.8333, 0.358], ["N", 0.5, 0.3333, 0.358], ["N", 0.6667, 0.6667, 0.358], ["N", 0.8333, 1.0, 0.358], ["N", 0.6667, 0.1667, 0.358], ["N", 0.8333, 0.5, 0.358], ["N", 0.0, 0.8333, 0.358], ["N", 1.0, 0.3333, 0.358], ["H", 0.3333, 1.0, 0.3365], ["H", 0.1667, 0.1667, 0.3365], ["H", 0.3333, 0.5, 0.3365], ["H", 0.5, 0.8333, 0.3365], ["H", 0.6667, 0.6667, 0.3365], ["H", 0.6667, 0.1667, 0.3365], ["H", 0.8333, 0.5, 0.3365], ["H", 0.0, 0.8333, 0.3365], ["H", 1.0, 0.3333, 0.3365], ["Ga", 0.9962, 0.4962, 0.0033], ["Ga", 0.165, 0.8289, 0.9979], ["Ga", 0.0035, 0.0062, 0.001], ["Ga", 0.1686, 0.3367, 0.9997], ["Ga", 0.3365, 0.6669, 0.9994], ["Ga", 0.334, 0.1693, 1.0], ["Ga", 0.5064, 0.5026, 0.0016], ["Ga", 0.6751, 0.839, 0.9987], ["Ga", 0.5009, 0.0005, 0.9992], ["Ga", 0.6684, 0.3342, 0.0009], ["Ga", 0.8332, 0.6679, 0.0008], ["Ga", 0.8326, 0.1673, 0.0008], ["N", 0.1688, 0.6656, 0.0134], ["N", 0.331, 0.9982, 0.0115], ["N", 0.1706, 0.1723, 0.0138], ["N", 0.3376, 0.5017, 0.0134], ["N", 0.5038, 0.8347, 0.012], ["N", 0.5015, 0.3325, 0.0142], ["N", 0.6697, 0.6721, 0.0137], ["N", 0.8361, 0.0041, 0.0145], ["N", 0.6662, 0.1662, 0.0141], ["N", 0.8297, 0.5004, 0.0153], ["N", 0.0032, 0.8374, 0.0128], ["N", 0.0002, 0.3306, 0.0141], ["Ga", 0.1677, 0.6673, 0.0544], ["Ga", 0.3329, 0.9995, 0.0537], ["Ga", 0.1674, 0.1678, 0.0546], ["Ga", 0.3338, 0.5002, 0.0544], ["Ga", 0.5011, 0.8336, 0.0537], ["Ga", 0.5003, 0.3329, 0.0548], ["Ga", 0.6675, 0.668, 0.0546], ["Ga", 0.8334, 0.0003, 0.0548], ["Ga", 0.6667, 0.1666, 0.0547], ["Ga", 0.832, 0.4998, 0.0554], ["Ga", 0.0009, 0.834, 0.0541], ["Ga", 1.0, 0.3321, 0.0549], ["N", 0.0, 0.5, 0.068], ["N", 0.1667, 0.8333, 0.068], ["N", 0.0, 0.0, 0.068], ["N", 0.1667, 0.3333, 0.068], ["N", 0.3333, 0.6667, 0.068], ["N", 0.3333, 0.1667, 0.068], ["N", 0.5, 0.5, 0.068], ["N", 0.6667, 0.8333, 0.068], ["N", 0.5, 0.0, 0.068], ["N", 0.6667, 0.3333, 0.068], ["N", 0.8333, 0.6667, 0.068], ["N", 0.8333, 0.1667, 0.068], ["Ga", 0.0, 0.5, 0.1092], ["Ga", 0.1667, 0.8333, 0.1092], ["Ga", 0.0, 0.0, 0.1092], ["Ga", 0.1667, 0.3333, 0.1092], ["Ga", 0.3333, 0.6667, 0.1092], ["Ga", 0.3333, 0.1667, 0.1092], ["Ga", 0.5, 0.5, 0.1092], ["Ga", 0.6667, 0.8333, 0.1092], ["Ga", 0.5, 0.0, 0.1092], ["Ga", 0.6667, 0.3333, 0.1092], ["Ga", 0.8333, 0.6667, 0.1092], ["Ga", 0.8333, 0.1667, 0.1092], ["N", 0.1667, 0.6667, 0.1226], ["N", 0.3333, 1.0, 0.1226], ["N", 0.1667, 0.1667, 0.1226], ["N", 0.3333, 0.5, 0.1226], ["N", 0.5, 0.8333, 0.1226], ["N", 0.5, 0.3333, 0.1226], ["N", 0.6667, 0.6667, 0.1226], ["N", 0.8333, 1.0, 0.1226], ["N", 0.6667, 0.1667, 0.1226], ["N", 0.8333, 0.5, 0.1226], ["N", 0.0, 0.8333, 0.1226], ["N", 1.0, 0.3333, 0.1226], ["Ga", 0.1667, 0.6667, 0.1638], ["Ga", 0.3333, 1.0, 0.1638], ["Ga", 0.1667, 0.1667, 0.1638], ["Ga", 0.3333, 0.5, 0.1638], ["Ga", 0.5, 0.8333, 0.1638], ["Ga", 0.5, 0.3333, 0.1638], ["Ga", 0.6667, 0.6667, 0.1638], ["Ga", 0.8333, 1.0, 0.1638], ["Ga", 0.6667, 0.1667, 0.1638], ["Ga", 0.8333, 0.5, 0.1638], ["Ga", 0.0, 0.8333, 0.1638], ["Ga", 1.0, 0.3333, 0.1638], ["N", 0.0, 0.5, 0.1772], ["N", 0.1667, 0.8333, 0.1772], ["N", 0.0, 0.0, 0.1772], ["N", 0.1667, 0.3333, 0.1772], ["N", 0.3333, 0.6667, 0.1772], ["N", 0.3333, 0.1667, 0.1772], ["N", 0.5, 0.5, 0.1772], ["N", 0.6667, 0.8333, 0.1772], ["N", 0.5, 0.0, 0.1772], ["N", 0.6667, 0.3333, 0.1772], ["N", 0.8333, 0.6667, 0.1772], ["N", 0.8333, 0.1667, 0.1772], ["Ga", 0.0, 0.5, 0.2184], ["Ga", 0.1667, 0.8333, 0.2184], ["Ga", 0.0, 0.0, 0.2184], ["Ga", 0.1667, 0.3333, 0.2184], ["Ga", 0.3333, 0.6667, 0.2184], ["Ga", 0.3333, 0.1667, 0.2184], ["Ga", 0.5, 0.5, 0.2184], ["Ga", 0.6667, 0.8333, 0.2184], ["Ga", 0.5, 0.0, 0.2184], ["Ga", 0.6667, 0.3333, 0.2184], ["Ga", 0.8333, 0.6667, 0.2184], ["Ga", 0.8333, 0.1667, 0.2184], ["N", 0.1667, 0.6667, 0.2318], ["N", 0.3333, 1.0, 0.2318], ["N", 0.1667, 0.1667, 0.2318], ["N", 0.3333, 0.5, 0.2318], ["N", 0.5, 0.8333, 0.2318], ["N", 0.5, 0.3333, 0.2318], ["N", 0.6667, 0.6667, 0.2318], ["N", 0.8333, 1.0, 0.2318], ["N", 0.6667, 0.1667, 0.2318], ["N", 0.8333, 0.5, 0.2318], ["N", 0.0, 0.8333, 0.2318], ["N", 1.0, 0.3333, 0.2318], ["H", 0.3333, 1.0, 0.2533], ["H", 0.1667, 0.1667, 0.2533], ["H", 0.3333, 0.5, 0.2533], ["H", 0.5, 0.8333, 0.2533], ["H", 0.6667, 0.6667, 0.2533], ["H", 0.6667, 0.1667, 0.2533], ["H", 0.8333, 0.5, 0.2533], ["H", 0.0, 0.8333, 0.2533], ["H", 1.0, 0.3333, 0.2533], ["O", 0.686, 0.3611, 0.6259], ["O", 0.7758, 0.2779, 0.9056], ["O", 0.3727, 0.3649, 0.6804], ["O", 0.3241, 0.2161, 0.6279], ["O", 0.2547, 0.5967, 0.7689], ["Nb", 0.9376, 0.1736, 0.7212], ["O", 0.1497, 0.0357, 0.8619], ["O", 0.4408, 0.9035, 0.6819], ["O", 0.5447, 0.4978, 0.9638], ["O", 0.8832, 0.9783, 0.8471], ["O", 0.6602, 0.4978, 0.6791], ["O", 0.3691, 0.5314, 0.7202], ["O", 0.239, 0.0253, 0.7206], ["O", 0.7765, 0.1106, 0.6936], ["O", 0.5636, 0.6709, 0.6785], ["O", 0.6203, 0.9109, 0.8631], ["Ta", 0.7745, 0.0714, 0.8443], ["Ta", 0.6909, 0.3586, 0.6637], ["O", 0.1947, 0.6665, 0.7128], ["O", 0.143, 0.0608, 0.6718], ["O", 0.4511, 0.9897, 0.6269], ["O", 0.9779, 0.7624, 0.7284], ["O", 0.1401, 0.7823, 0.9597], ["Ta", 0.2564, 0.7527, 0.7913], ["O", 0.8494, 0.1843, 0.6277], ["Ta", 0.2097, 0.5317, 0.7328], ["O", 0.3898, 0.7012, 0.9035], ["O", 0.7523, 0.0642, 0.8061], ["Nb", 0.1959, 0.1102, 0.7502], ["O", 0.3521, 0.4279, 0.9197], ["Nb", 0.5806, 0.2291, 0.8773], ["O", 0.5568, 0.9503, 0.7344], ["O", 0.8641, 0.8109, 0.673], ["O", 0.0597, 0.7863, 0.8638], ["O", 0.6697, 0.1652, 0.8528], ["O", 0.8529, 0.6593, 0.963], ["O", 0.1406, 0.2299, 0.7363], ["Nb", 0.6862, 0.6976, 0.6492], ["O", 0.5251, 0.3935, 0.7326], ["O", 0.0617, 0.2655, 0.6781], ["O", 0.8217, 0.1412, 0.7498], ["O", 0.8353, 0.7246, 0.7793], ["O", 0.9497, 0.4736, 0.9663], ["Nb", 0.6579, 0.1617, 0.9402], ["O", 0.1788, 0.4481, 0.8811], ["O", 0.0144, 0.0584, 0.9636], ["O", 0.8637, 0.7048, 0.6283], ["O", 0.9723, 0.2051, 0.9162], ["O", 0.4109, 0.1235, 0.8588], ["Ta", 0.5578, 0.2681, 0.7575], ["O", 0.5992, 0.2055, 0.7241], ["O", 0.031, 0.4839, 0.6271], ["Ta", 0.9814, 0.6262, 0.9448], ["O", 0.9301, 0.2329, 0.8592], ["Ta", 0.6296, 0.984, 0.7729], ["O", 0.176, 0.3853, 0.9621], ["O", 0.3449, 0.6614, 0.9603], ["O", 0.4604, 0.8488, 0.7898], ["O", 0.9696, 0.492, 0.869], ["O", 0.2463, 0.9024, 0.8139], ["O", 0.6812, 0.8332, 0.6276], ["Nb", 0.4469, 0.3536, 0.9389], ["O", 0.515, 0.0144, 0.9604], ["O", 0.6544, 0.2994, 0.9618], ["O", 0.1515, 0.3257, 0.6292], ["O", 0.426, 0.6173, 0.8496], ["O", 0.1632, 0.8488, 0.6267], ["O", 0.8656, 0.3808, 0.6728], ["O", 0.0309, 0.3809, 0.7281], ["O", 0.3402, 0.8455, 0.869], ["Ta", 0.0275, 0.8809, 0.6525], ["O", 0.9234, 0.9353, 0.9089], ["Nb", 0.8605, 0.5768, 0.8699], ["O", 0.915, 0.9896, 0.7211], ["O", 0.0425, 0.9736, 0.7665], ["Nb", 0.9784, 0.3261, 0.6493], ["Nb", 0.5215, 0.8924, 0.8959], ["O", 0.3694, 0.1981, 0.7708], ["Ta", 0.8683, 0.585, 0.7898], ["O", 0.1598, 0.8307, 0.6774], ["Nb", 0.3225, 0.8496, 0.6491], ["Ta", 0.245, 0.9357, 0.8521], ["Ta", 0.5295, 0.5239, 0.7063], ["Nb", 0.8718, 0.019, 0.939], ["O", 0.6796, 0.9755, 0.9184], ["O", 0.3219, 0.7039, 0.6306], ["O", 0.3357, 0.203, 0.9616], ["Ta", 0.9775, 0.3439, 0.8926], ["O", 0.5636, 0.5439, 0.6269], ["O", 0.5154, 0.0612, 0.9052], ["O", 0.2196, 0.6527, 0.8262], ["O", 0.6885, 0.6759, 0.7264], ["O", 0.7192, 0.4188, 0.7739], ["O", 0.0132, 0.9966, 0.6256], ["Nb", 0.2291, 0.2433, 0.6577], ["Ta", 0.159, 0.8231, 0.7201], ["O", 0.0861, 0.5203, 0.9219], ["O", 0.5325, 0.2988, 0.9122], ["Ta", 0.8382, 0.8269, 0.7452], ["O", 0.7395, 0.8743, 0.9619], ["O", 0.0481, 0.6336, 0.7814], ["Ta", 0.5917, 0.0574, 0.7016], ["O", 0.86, 0.5785, 0.8272], ["O", 0.5824, 0.1311, 0.7765], ["O", 0.8064, 0.1528, 0.9607], ["O", 0.8993, 0.6153, 0.9089], ["O", 0.6781, 0.4189, 0.8664], ["Nb", 0.2871, 0.6254, 0.8624], ["O", 0.2492, 0.8433, 0.7555], ["Nb", 0.2517, 0.52, 0.9344], ["O", 0.7231, 0.8781, 0.7645], ["O", 0.807, 0.7212, 0.8673], ["O", 0.5661, 0.1764, 0.6722], ["Nb", 0.957, 0.9025, 0.8719]]}, "structure_after_r2scan": {"lattice_angstrom": [[9.567, 5.524, 0.0], [-9.567, 5.524, 0.0], [0.0, 0.0, 47.572]], "sites_fractional": [["Ga", 0.0037, 0.5004, 0.5896], ["Ga", 0.165, 0.8367, 0.5873], ["Ga", 0.0008, 0.001, 0.5885], ["Ga", 0.1668, 0.3332, 0.5899], ["Ga", 0.3326, 0.6691, 0.5912], ["Ga", 0.332, 0.1717, 0.5903], ["Ga", 0.5079, 0.5043, 0.5901], ["Ga", 0.6687, 0.8343, 0.5894], ["Ga", 0.4958, 0.0006, 0.5895], ["Ga", 0.6686, 0.3368, 0.5879], ["Ga", 0.8379, 0.6705, 0.5901], ["Ga", 0.8341, 0.1674, 0.5887], ["N", 0.1684, 0.6692, 0.5762], ["N", 0.3328, 0.0057, 0.5759], ["N", 0.1664, 0.169, 0.5756], ["N", 0.3364, 0.5033, 0.5783], ["N", 0.5001, 0.8346, 0.5772], ["N", 0.5007, 0.3351, 0.5761], ["N", 0.6718, 0.6704, 0.5754], ["N", 0.8333, 0.0013, 0.5761], ["N", 0.6652, 0.1658, 0.5768], ["N", 0.8383, 0.5035, 0.5764], ["N", 1.0, 0.835, 0.5748], ["N", 0.0012, 0.3333, 0.5755], ["Ga", 0.1669, 0.6666, 0.5352], ["Ga", 0.3333, 0.0015, 0.5351], ["Ga", 0.1668, 0.1671, 0.5351], ["Ga", 0.3339, 0.5006, 0.5361], ["Ga", 0.4999, 0.8331, 0.5357], ["Ga", 0.4995, 0.3335, 0.5353], ["Ga", 0.6677, 0.6672, 0.5351], ["Ga", 0.8334, 0.9999, 0.5352], ["Ga", 0.6664, 0.1662, 0.5353], ["Ga", 0.8348, 0.5015, 0.5353], ["Ga", 0.9994, 0.8332, 0.5346], ["Ga", 0.0005, 0.3334, 0.535], ["N", 0.0, 0.5, 0.5217], ["N", 0.1667, 0.8333, 0.5217], ["N", 0.0, 0.0, 0.5217], ["N", 0.1667, 0.3333, 0.5217], ["N", 0.3333, 0.6667, 0.5217], ["N", 0.3333, 0.1667, 0.5217], ["N", 0.5, 0.5, 0.5217], ["N", 0.6667, 0.8333, 0.5217], ["N", 0.5, 0.0, 0.5217], ["N", 0.6667, 0.3333, 0.5217], ["N", 0.8333, 0.6667, 0.5217], ["N", 0.8333, 0.1667, 0.5217], ["Ga", 0.0, 0.5, 0.4806], ["Ga", 0.1667, 0.8333, 0.4806], ["Ga", 0.0, 0.0, 0.4806], ["Ga", 0.1667, 0.3333, 0.4806], ["Ga", 0.3333, 0.6667, 0.4806], ["Ga", 0.3333, 0.1667, 0.4806], ["Ga", 0.5, 0.5, 0.4806], ["Ga", 0.6667, 0.8333, 0.4806], ["Ga", 0.5, 0.0, 0.4806], ["Ga", 0.6667, 0.3333, 0.4806], ["Ga", 0.8333, 0.6667, 0.4806], ["Ga", 0.8333, 0.1667, 0.4806], ["N", 0.1667, 0.6667, 0.4671], ["N", 0.3333, 1.0, 0.4671], ["N", 0.1667, 0.1667, 0.4671], ["N", 0.3333, 0.5, 0.4671], ["N", 0.5, 0.8333, 0.4671], ["N", 0.5, 0.3333, 0.4671], ["N", 0.6667, 0.6667, 0.4671], ["N", 0.8333, 1.0, 0.4671], ["N", 0.6667, 0.1667, 0.4671], ["N", 0.8333, 0.5, 0.4671], ["N", 0.0, 0.8333, 0.4671], ["N", 1.0, 0.3333, 0.4671], ["Ga", 0.1667, 0.6667, 0.426], ["Ga", 0.3333, 1.0, 0.426], ["Ga", 0.1667, 0.1667, 0.426], ["Ga", 0.3333, 0.5, 0.426], ["Ga", 0.5, 0.8333, 0.426], ["Ga", 0.5, 0.3333, 0.426], ["Ga", 0.6667, 0.6667, 0.426], ["Ga", 0.8333, 1.0, 0.426], ["Ga", 0.6667, 0.1667, 0.426], ["Ga", 0.8333, 0.5, 0.426], ["Ga", 0.0, 0.8333, 0.426], ["Ga", 1.0, 0.3333, 0.426], ["N", 0.0, 0.5, 0.4126], ["N", 0.1667, 0.8333, 0.4126], ["N", 0.0, 0.0, 0.4126], ["N", 0.1667, 0.3333, 0.4126], ["N", 0.3333, 0.6667, 0.4126], ["N", 0.3333, 0.1667, 0.4126], ["N", 0.5, 0.5, 0.4126], ["N", 0.6667, 0.8333, 0.4126], ["N", 0.5, 0.0, 0.4126], ["N", 0.6667, 0.3333, 0.4126], ["N", 0.8333, 0.6667, 0.4126], ["N", 0.8333, 0.1667, 0.4126], ["Ga", 0.0, 0.5, 0.3714], ["Ga", 0.1667, 0.8333, 0.3714], ["Ga", 0.0, 0.0, 0.3714], ["Ga", 0.1667, 0.3333, 0.3714], ["Ga", 0.3333, 0.6667, 0.3714], ["Ga", 0.3333, 0.1667, 0.3714], ["Ga", 0.5, 0.5, 0.3714], ["Ga", 0.6667, 0.8333, 0.3714], ["Ga", 0.5, 0.0, 0.3714], ["Ga", 0.6667, 0.3333, 0.3714], ["Ga", 0.8333, 0.6667, 0.3714], ["Ga", 0.8333, 0.1667, 0.3714], ["N", 0.1667, 0.6667, 0.358], ["N", 0.3333, 1.0, 0.358], ["N", 0.1667, 0.1667, 0.358], ["N", 0.3333, 0.5, 0.358], ["N", 0.5, 0.8333, 0.358], ["N", 0.5, 0.3333, 0.358], ["N", 0.6667, 0.6667, 0.358], ["N", 0.8333, 1.0, 0.358], ["N", 0.6667, 0.1667, 0.358], ["N", 0.8333, 0.5, 0.358], ["N", 0.0, 0.8333, 0.358], ["N", 1.0, 0.3333, 0.358], ["H", 0.3333, 1.0, 0.3365], ["H", 0.1667, 0.1667, 0.3365], ["H", 0.3333, 0.5, 0.3365], ["H", 0.5, 0.8333, 0.3365], ["H", 0.6667, 0.6667, 0.3365], ["H", 0.6667, 0.1667, 0.3365], ["H", 0.8333, 0.5, 0.3365], ["H", 0.0, 0.8333, 0.3365], ["H", 1.0, 0.3333, 0.3365], ["Ga", 0.9949, 0.4938, 0.0036], ["Ga", 0.1625, 0.8254, 0.9975], ["Ga", 0.0011, 0.0034, 0.001], ["Ga", 0.166, 0.3335, 0.0001], ["Ga", 0.3342, 0.6634, 0.9993], ["Ga", 0.3315, 0.1662, 0.0007], ["Ga", 0.5045, 0.4989, 0.0014], ["Ga", 0.6729, 0.8355, 0.999], ["Ga", 0.4984, 0.9974, 0.9993], ["Ga", 0.6667, 0.3308, 0.001], ["Ga", 0.8319, 0.6648, 0.0008], ["Ga", 0.8298, 0.1638, 0.0004], ["N", 0.1673, 0.6635, 0.0134], ["N", 0.3285, 0.9949, 0.0117], ["N", 0.1678, 0.1692, 0.0141], ["N", 0.3361, 0.4988, 0.0134], ["N", 0.5017, 0.8315, 0.012], ["N", 0.5, 0.3297, 0.0143], ["N", 0.6678, 0.6682, 0.0136], ["N", 0.8342, 0.0016, 0.0145], ["N", 0.6643, 0.163, 0.0142], ["N", 0.8283, 0.4975, 0.0154], ["N", 0.0017, 0.8348, 0.0126], ["N", 0.9975, 0.3274, 0.0141], ["Ga", 0.1676, 0.6672, 0.0544], ["Ga", 0.3324, 0.9989, 0.0537], ["Ga", 0.1669, 0.1674, 0.0547], ["Ga", 0.3336, 0.5, 0.0544], ["Ga", 0.5007, 0.8332, 0.0537], ["Ga", 0.5002, 0.3328, 0.0549], ["Ga", 0.6671, 0.6675, 0.0545], ["Ga", 0.8333, 0.0003, 0.0548], ["Ga", 0.6665, 0.1662, 0.0547], ["Ga", 0.8318, 0.4996, 0.0554], ["Ga", 0.0008, 0.8337, 0.054], ["Ga", 0.9995, 0.3316, 0.0549], ["N", 0.0, 0.5, 0.068], ["N", 0.1667, 0.8333, 0.068], ["N", 0.0, 0.0, 0.068], ["N", 0.1667, 0.3333, 0.068], ["N", 0.3333, 0.6667, 0.068], ["N", 0.3333, 0.1667, 0.068], ["N", 0.5, 0.5, 0.068], ["N", 0.6667, 0.8333, 0.068], ["N", 0.5, 0.0, 0.068], ["N", 0.6667, 0.3333, 0.068], ["N", 0.8333, 0.6667, 0.068], ["N", 0.8333, 0.1667, 0.068], ["Ga", 0.0, 0.5, 0.1092], ["Ga", 0.1667, 0.8333, 0.1092], ["Ga", 0.0, 0.0, 0.1092], ["Ga", 0.1667, 0.3333, 0.1092], ["Ga", 0.3333, 0.6667, 0.1092], ["Ga", 0.3333, 0.1667, 0.1092], ["Ga", 0.5, 0.5, 0.1092], ["Ga", 0.6667, 0.8333, 0.1092], ["Ga", 0.5, 0.0, 0.1092], ["Ga", 0.6667, 0.3333, 0.1092], ["Ga", 0.8333, 0.6667, 0.1092], ["Ga", 0.8333, 0.1667, 0.1092], ["N", 0.1667, 0.6667, 0.1226], ["N", 0.3333, 1.0, 0.1226], ["N", 0.1667, 0.1667, 0.1226], ["N", 0.3333, 0.5, 0.1226], ["N", 0.5, 0.8333, 0.1226], ["N", 0.5, 0.3333, 0.1226], ["N", 0.6667, 0.6667, 0.1226], ["N", 0.8333, 1.0, 0.1226], ["N", 0.6667, 0.1667, 0.1226], ["N", 0.8333, 0.5, 0.1226], ["N", 0.0, 0.8333, 0.1226], ["N", 1.0, 0.3333, 0.1226], ["Ga", 0.1667, 0.6667, 0.1638], ["Ga", 0.3333, 1.0, 0.1638], ["Ga", 0.1667, 0.1667, 0.1638], ["Ga", 0.3333, 0.5, 0.1638], ["Ga", 0.5, 0.8333, 0.1638], ["Ga", 0.5, 0.3333, 0.1638], ["Ga", 0.6667, 0.6667, 0.1638], ["Ga", 0.8333, 1.0, 0.1638], ["Ga", 0.6667, 0.1667, 0.1638], ["Ga", 0.8333, 0.5, 0.1638], ["Ga", 0.0, 0.8333, 0.1638], ["Ga", 1.0, 0.3333, 0.1638], ["N", 0.0, 0.5, 0.1772], ["N", 0.1667, 0.8333, 0.1772], ["N", 0.0, 0.0, 0.1772], ["N", 0.1667, 0.3333, 0.1772], ["N", 0.3333, 0.6667, 0.1772], ["N", 0.3333, 0.1667, 0.1772], ["N", 0.5, 0.5, 0.1772], ["N", 0.6667, 0.8333, 0.1772], ["N", 0.5, 0.0, 0.1772], ["N", 0.6667, 0.3333, 0.1772], ["N", 0.8333, 0.6667, 0.1772], ["N", 0.8333, 0.1667, 0.1772], ["Ga", 0.0, 0.5, 0.2184], ["Ga", 0.1667, 0.8333, 0.2184], ["Ga", 0.0, 0.0, 0.2184], ["Ga", 0.1667, 0.3333, 0.2184], ["Ga", 0.3333, 0.6667, 0.2184], ["Ga", 0.3333, 0.1667, 0.2184], ["Ga", 0.5, 0.5, 0.2184], ["Ga", 0.6667, 0.8333, 0.2184], ["Ga", 0.5, 0.0, 0.2184], ["Ga", 0.6667, 0.3333, 0.2184], ["Ga", 0.8333, 0.6667, 0.2184], ["Ga", 0.8333, 0.1667, 0.2184], ["N", 0.1667, 0.6667, 0.2318], ["N", 0.3333, 1.0, 0.2318], ["N", 0.1667, 0.1667, 0.2318], ["N", 0.3333, 0.5, 0.2318], ["N", 0.5, 0.8333, 0.2318], ["N", 0.5, 0.3333, 0.2318], ["N", 0.6667, 0.6667, 0.2318], ["N", 0.8333, 1.0, 0.2318], ["N", 0.6667, 0.1667, 0.2318], ["N", 0.8333, 0.5, 0.2318], ["N", 0.0, 0.8333, 0.2318], ["N", 1.0, 0.3333, 0.2318], ["H", 0.3333, 1.0, 0.2533], ["H", 0.1667, 0.1667, 0.2533], ["H", 0.3333, 0.5, 0.2533], ["H", 0.5, 0.8333, 0.2533], ["H", 0.6667, 0.6667, 0.2533], ["H", 0.6667, 0.1667, 0.2533], ["H", 0.8333, 0.5, 0.2533], ["H", 0.0, 0.8333, 0.2533], ["H", 1.0, 0.3333, 0.2533], ["O", 0.6854, 0.3513, 0.6259], ["O", 0.7591, 0.2555, 0.9057], ["O", 0.3665, 0.3465, 0.6801], ["O", 0.319, 0.2013, 0.628], ["O", 0.2248, 0.5551, 0.7678], ["Nb", 0.9157, 0.1516, 0.7227], ["O", 0.1294, 0.0075, 0.8589], ["O", 0.4144, 0.8837, 0.6832], ["O", 0.5353, 0.4868, 0.9634], ["O", 0.8624, 0.9522, 0.8474], ["O", 0.6543, 0.4809, 0.6796], ["O", 0.3573, 0.5061, 0.7203], ["O", 0.2103, 0.9908, 0.7221], ["O", 0.7592, 0.0842, 0.6948], ["O", 0.5546, 0.6531, 0.6787], ["O", 0.6014, 0.8846, 0.8632], ["Ta", 0.7537, 0.044, 0.8442], ["Ta", 0.6898, 0.3457, 0.6638], ["O", 0.1746, 0.6287, 0.7136], ["O", 0.1386, 0.0463, 0.6725], ["O", 0.4443, 0.9771, 0.6274], ["O", 0.9617, 0.732, 0.7292], ["O", 0.1336, 0.774, 0.9593], ["Ta", 0.2317, 0.712, 0.7906], ["O", 0.848, 0.1763, 0.6279], ["Ta", 0.1858, 0.4874, 0.732], ["O", 0.3777, 0.6767, 0.904], ["O", 0.7256, 0.034, 0.8063], ["Nb", 0.163, 0.0842, 0.7495], ["O", 0.3394, 0.4093, 0.9198], ["Nb", 0.5575, 0.1991, 0.8779], ["O", 0.5414, 0.9228, 0.7341], ["O", 0.8554, 0.8006, 0.6736], ["O", 0.0428, 0.7604, 0.8656], ["O", 0.6493, 0.1387, 0.8537], ["O", 0.8482, 0.6496, 0.9631], ["O", 0.1247, 0.2258, 0.7385], ["Nb", 0.6792, 0.6871, 0.6496], ["O", 0.5179, 0.3749, 0.7329], ["O", 0.0611, 0.2557, 0.6775], ["O", 0.8012, 0.1138, 0.7514], ["O", 0.8164, 0.6936, 0.7792], ["O", 0.9481, 0.4671, 0.9666], ["Nb", 0.6486, 0.1533, 0.9406], ["O", 0.1612, 0.4205, 0.8798], ["O", 0.0065, 0.0477, 0.9633], ["O", 0.8593, 0.697, 0.6286], ["O", 0.9568, 0.1887, 0.9167], ["O", 0.3875, 0.0911, 0.8601], ["Ta", 0.5285, 0.2369, 0.7582], ["O", 0.5617, 0.1675, 0.7248], ["O", 0.0289, 0.4773, 0.6272], ["Ta", 0.9752, 0.6158, 0.9447], ["O", 0.909, 0.2069, 0.8594], ["Ta", 0.6037, 0.9519, 0.7729], ["O", 0.1667, 0.3724, 0.9623], ["O", 0.3343, 0.6492, 0.9604], ["O", 0.4369, 0.8107, 0.7891], ["O", 0.9478, 0.4674, 0.8691], ["O", 0.2237, 0.8612, 0.814], ["O", 0.6741, 0.8232, 0.6282], ["Nb", 0.438, 0.3399, 0.9391], ["O", 0.5047, 0.0053, 0.9606], ["O", 0.6504, 0.2931, 0.9623], ["O", 0.1507, 0.3181, 0.629], ["O", 0.4174, 0.5903, 0.8508], ["O", 0.1567, 0.8396, 0.6265], ["O", 0.8642, 0.3683, 0.6732], ["O", 0.9953, 0.3525, 0.7267], ["O", 0.3229, 0.8155, 0.869], ["Ta", 0.019, 0.8677, 0.653], ["O", 0.918, 0.9212, 0.9088], ["Nb", 0.8342, 0.5491, 0.8708], ["O", 0.9194, 0.9758, 0.7241], ["O", 0.0247, 0.9525, 0.7699], ["Nb", 0.9788, 0.3186, 0.6492], ["Nb", 0.5087, 0.8689, 0.8967], ["O", 0.3393, 0.1703, 0.7693], ["Ta", 0.8418, 0.5501, 0.7908], ["O", 0.1389, 0.8038, 0.677], ["Nb", 0.3103, 0.8349, 0.6484], ["Ta", 0.2244, 0.9013, 0.8517], ["Ta", 0.5177, 0.5016, 0.7062], ["Nb", 0.8639, 0.0063, 0.9386], ["O", 0.6683, 0.9507, 0.9183], ["O", 0.3166, 0.6923, 0.6304], ["O", 0.3269, 0.1946, 0.9624], ["Ta", 0.9631, 0.3245, 0.8915], ["O", 0.5603, 0.5332, 0.627], ["O", 0.5017, 0.0358, 0.9058], ["O", 0.2076, 0.6154, 0.8257], ["O", 0.6766, 0.657, 0.7263], ["O", 0.6899, 0.381, 0.7765], ["O", 0.0105, 0.9903, 0.6264], ["Nb", 0.2214, 0.2273, 0.6574], ["Ta", 0.1408, 0.791, 0.72], ["O", 0.0785, 0.5048, 0.9212], ["O", 0.5172, 0.268, 0.9141], ["Ta", 0.8233, 0.8022, 0.7463], ["O", 0.733, 0.8638, 0.9623], ["O", 0.0226, 0.5967, 0.7836], ["Ta", 0.5724, 0.033, 0.7017], ["O", 0.834, 0.5521, 0.8283], ["O", 0.5515, 0.0949, 0.7763], ["O", 0.7955, 0.1409, 0.9608], ["O", 0.8801, 0.5892, 0.9096], ["O", 0.652, 0.3918, 0.8681], ["Nb", 0.2766, 0.5985, 0.8621], ["O", 0.2273, 0.8044, 0.7554], ["Nb", 0.243, 0.5067, 0.9346], ["O", 0.707, 0.8531, 0.7648], ["O", 0.7906, 0.6985, 0.8681], ["O", 0.5677, 0.1628, 0.6722], ["Nb", 0.9435, 0.8813, 0.8717]]}, "definitions": "The barrier for holes is the channel's valence edge less the insulator's, and that for electrons is the insulator's conduction edge less the channel's. By our own rule, the glass's valence edge passes over one filled level for every 20 anions, which in oxides usually puts it 0.2 to 0.7 eV under the highest, and with nitrogen can put it further. Its conduction edge passes over up to as many empty levels that are spread over fewer than ten atoms.", "run_times": ["r²SCAN and HSE06 on the channel's crystal (4 atoms): 11 s on 16 vCPUs (Intel Xeon).", "melt, quench and vibrations of the glass with PET-MAD, 6 runs (98 atoms): 1,525 to 1,622 s each on 4 vCPUs (AMD EPYC).", "r²SCAN relaxation of the glass in the DFT code, 6 runs (98 atoms): 204 to 607 s each on 16 vCPUs (AMD EPYC, Intel Xeon).", "levels of the glass in the DFT code, once with HSE06 and twice with dielectric-dependent PBE0, 6 runs (98 atoms): 235 to 574 s each on 16 vCPUs (AMD EPYC, Intel Xeon).", "melt and quench of the insulator on the channel with PET-MAD, 10 runs (282 atoms): 754 to 1,486 s each on 16 vCPUs (AMD EPYC, Intel Xeon).", "r²SCAN relaxation of the stack in the DFT code, 10 runs (372 atoms): 344 to 910 s each on 16 vCPUs (AMD EPYC, Intel Xeon)."]}